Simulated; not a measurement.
{"material": "amorphous Zn₄₆Ga₃₅Sn₁₉ oxide", "nominal_atomic_percent": {"Ga": 14.8, "O": 57.72, "Sn": 8.03, "Zn": 19.45}, "how_its_cells_were_made": "The learned potential PET-MAD-S 1.6 cooled 6 melts of about 99 atoms (starting temperature 3000 to 3900 K) at 67 to 210 K/ps, with its pressure corrected to DFT's, to 45% of their starting temperature, and then to 300 K in a few ps. VASP, in r²SCAN+rVV10 without spin, then relaxed each glass's atoms and volume at 0 K. Springs kept the hot anions from pairing. So fast a quench leaves more disorder than a real glass has, and the composition may really crystallise or unmix.", "cell": "Number 1 of 6. One cell's values scatter about the glass's.", "atoms_in_the_cell": {"Ga": 14, "O": 56, "Sn": 8, "Zn": 19}, "structure": {"method": "A learned potential's quench, last relaxed in r²SCAN+rVV10 by our DFT code.", "cubic_cell_side_angstrom": 10.516, "positions_angstrom": {"Ga": [[3.72, 9.83, 0.54], [0.27, 5.29, 2.73], [6.25, 8.99, 2.27], [0.18, 8.76, 8.36], [8.86, 1.72, 9.69], [10.04, 8.82, 4.22], [5.3, 9.14, 7.69], [3.6, 5.2, 4.85], [9.52, 3.17, 4.41], [0.25, 5.9, 6.04], [7.6, 0.37, 5.93], [1.27, 7.18, 0.45], [6.29, 0.69, 0.2], [0.13, 2.17, 1.88]], "O": [[6.02, 10.3, 9.12], [4.21, 6.69, 5.93], [7.43, 1.66, 7.25], [2.13, 1.95, 6.62], [9.0, 2.46, 2.83], [9.32, 3.17, 8.72], [5.19, 9.13, 3.77], [0.99, 7.39, 7.28], [2.82, 4.03, 3.69], [0.79, 1.74, 4.11], [9.23, 10.18, 5.37], [8.77, 10.4, 9.76], [9.7, 2.36, 6.06], [4.52, 0.14, 6.8], [6.88, 9.31, 6.59], [2.06, 5.18, 6.33], [8.63, 5.27, 10.35], [0.81, 5.85, 9.78], [3.5, 8.61, 8.12], [9.43, 5.31, 7.12], [4.45, 3.82, 5.94], [4.35, 6.16, 3.34], [1.21, 6.81, 2.28], [10.38, 1.96, 0.1], [6.08, 5.62, 0.55], [2.77, 0.2, 9.75], [1.18, 9.63, 4.64], [6.71, 4.39, 7.98], [5.98, 7.53, 8.49], [8.91, 5.51, 2.69], [2.68, 9.2, 1.94], [9.69, 7.26, 5.17], [5.18, 8.74, 0.74], [0.61, 3.98, 1.58], [4.29, 2.44, 8.69], [0.79, 10.3, 7.59], [3.81, 3.78, 0.81], [5.73, 3.21, 2.94], [8.04, 8.16, 0.36], [3.75, 5.38, 8.46], [9.04, 7.98, 8.18], [0.03, 0.22, 2.13], [9.36, 8.44, 2.61], [6.56, 1.2, 4.63], [6.91, 6.58, 5.64], [4.61, 0.99, 0.93], [3.45, 1.08, 3.93], [2.14, 1.73, 1.68], [7.83, 3.92, 5.12], [7.18, 2.27, 10.39], [7.23, 0.02, 1.72], [6.83, 7.31, 2.76], [0.42, 8.67, 10.25], [1.95, 3.38, 9.25], [0.08, 4.71, 4.51], [3.15, 6.91, 0.36]], "Sn": [[3.09, 3.58, 7.54], [9.43, 9.56, 0.97], [7.86, 6.42, 1.29], [0.41, 0.77, 5.89], [2.89, 6.86, 7.43], [3.1, 2.1, 10.38], [1.88, 0.17, 3.02], [8.32, 3.57, 7.1]], "Zn": [[5.99, 3.13, 4.9], [7.18, 1.8, 2.77], [2.78, 5.04, 10.26], [5.04, 7.09, 10.16], [9.51, 6.14, 8.87], [0.08, 3.94, 10.12], [6.96, 4.19, 9.9], [2.78, 0.05, 7.79], [8.18, 7.82, 6.44], [5.67, 1.44, 7.91], [7.53, 8.87, 9.13], [5.91, 5.94, 7.23], [3.83, 2.62, 2.59], [4.84, 0.13, 4.86], [5.06, 4.84, 2.02], [8.16, 5.88, 4.39], [5.57, 7.39, 4.48], [2.43, 2.6, 4.82], [3.19, 7.34, 2.39]]}}, "density": {"method": "The volume that VASP's r²SCAN+rVV10 gave after the learned potential's quench.", "known_error": "It was 4% from the measured density (root mean square) in 45 oxide glasses and dense films.", "g_per_cm3": 5.8}, "thermal_conductivity": {"method": "Calculated by the harmonic theory of Allen and Feldman, in r²SCAN+rVV10 without spin, by our plane-wave PAW DFT code. That relaxed the cell's atoms again at its volume, to 0.003 eV/Å, and found its force constants by perturbation theory, at 500 eV and Γ. They were interpolated to 4×4×4 wavevectors, with the long-ranged forces of the Born charges. A mode's diffusivity sums its couplings to the others by the heat flux, and we gave that sum's delta function a Gaussian's standard deviation of 1 meV, which is four spacings of the lower half of the modes. The modes have Bose–Einstein statistics, and the structure is frozen at every temperature. Anharmonicity, the long free paths of sound waves, any electrons' heat and a film's interfaces are left out.", "known_error": "It usually reads low, and it failed its check on films. For about 55 bulk oxide glasses at room temperature, it gave a median 0.8 of the measured value, and 0.65 to 1.1 for eight in ten. About a quarter of those were measured as diffusivities, which we multiplied by our own heat capacities. For 19 oxide and nitride films the median was 0.8 too, but that range was 0.5 to 1.6, and it predicted the changes between one laboratory's films no better than assuming none. In–Zn and In–Ga–Zn oxides read 0.45 to 0.75, and no oxide of Hf or Zr could be checked. Other temperatures are nearly unchecked, and the cold values can be much lower still, as Si₃N₄'s was at 100 K.", "at_300_k_w_per_m_k": 0.847, "along_x_y_and_z_at_300_k_w_per_m_k": [0.773, 0.896, 0.872], "by_temperature_w_per_m_k": {"100 K": 0.485, "150 K": 0.634, "200 K": 0.733, "250 K": 0.8, "300 K": 0.847, "400 K": 0.904, "500 K": 0.935, "600 K": 0.953}}, "dielectric_response": {"method": "Perturbation theory in r²SCAN+rVV10 by our DFT code, on a shifted 2×2×2 mesh, with the ions' part from the harmonic modes at Γ. One soft mode can dominate that part in a cell.", "known_error": "These weren't themselves checked against measurements. In 356 oxide cells both constants were a median 2% above those of a method in VASP, whose static constant erred by about 25% against measured oxides. That one was 1.6 to 1.8 times too high for five of nine films with much La or Zr, and only 0.4 to 0.6 of the four highest measured constants, those of Nb₂O₅, SrTa₂O₆, LaLuO₃ and a bismuth borate.", "electronic_dielectric_constant": 4.0, "static_dielectric_constant": 13.7, "mean_born_charges_e": {"Ga": 2.91, "O": -2.03, "Sn": 3.95, "Zn": 2.19}}, "notes_on_the_results": {"remarks": ["1 of the 6 melts showed Bragg peaks at first, and ended amorphous only when cooled again, faster."]}, "run_times": ["r²SCAN+rVV10 relaxation, perturbation theory with a field and Allen–Feldman sums in our DFT code (97 atoms): 576 s on 16 vCPUs (AMD EPYC)."]}